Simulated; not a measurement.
{"formula": "C6H14Cl2CuN6O4", "space_group": "P2_1/c", "property": "orbital make-up of the electronic states", "method": {"name": "r²SCAN+rVV10, with Löwdin's projections of the states", "program": "our DFT code", "known_error": "In our tests on 61 crystals, our DFT code and VASP agreed within 0.05 eV on a centre and 1 point on a share nine times in ten, but another choice of orbitals often changes a share by 10 to 60% of itself, and typically moves a centre by 0.1 eV, or by 0.3 for an early metal's d and 0.7 for a metal's p."}, "notes": ["Our DFT code projects the states on free atoms' orbitals, made orthogonal by Löwdin's method, and our own script averages over energy, so counts and shares are approximate.", "A shell's centre is the mean energy of the middle 80% of its filled states, over all its element's atoms, and its marks are the means around their 10% and 90% points. Its count includes its share of the bonds, so a formally empty shell has one too.", "Energies are from the valence-band top, and states are counted down to −12 eV. A shell may have gaps between its marks, so its centre is a mean and needn't be a level. Weight in a distant band can pull a mark far out, and the centre too.", "The shares of the highest filled and the lowest empty state are means over any states that are degenerate with them. Those within 0.3 eV can differ, since a flatter band nearby can outweigh that state.", "The rest of the states lies in shells that aren't named, such as most elements' outer s, or in no orbital, as between the atoms. Most metals' empty p shells aren't projected on, so their neighbours' counts and shares take in part of that weight.", "The remaining notes are on the crystal's structure and ground state.", "r²SCAN binds monovalent Cu in oxides too weakly against divalent Cu and the metal, by about 0.1 eV for each Cu atom in our test against measurement. So it makes Cu₂O unstable against CuO and Cu, though the real one is stable. r²SCAN binds monovalent Cu in halides too weakly against divalent Cu and the metal, by 0.3 to 0.5 eV for each Cu atom in our tests against measurement. So it makes the real CuCl, CuBr and CuI unstable, and halides with less Cu too stable.", "Without a U, the gap in r²SCAN+rVV10 of a compound with moments on an open d shell can be several times too narrow.", "r²SCAN+rVV10 can choose the wrong magnetic order, or give one to a crystal that really has none."], "caution": "Some of these results are doubtful; see the notes after them.", "structure": {"cell": {"a": 6.88, "b": 12.824, "c": 7.125, "beta": 97.62}, "sites": [["Cu", "2a", 0, 0, 0], ["C", "4e", 0.2321, 0.0958, 0.2804], ["C", "4e", 0.3083, 0.188, 0.4008], ["C", "4e", 0.3779, 0.7419, 0.9276], ["O", "4e", 0.0861, 0.1193, 0.1559], ["O", "4e", 0.3066, 0.0083, 0.3016], ["N", "4e", 0.205, 0.7162, 0.8303], ["N", "4e", 0.4259, 0.6581, 0.4526], ["N", "4e", 0.4978, 0.167, 0.5055], ["H", "4e", 0.0957, 0.7299, 0.3162], ["H", "4e", 0.1698, 0.6396, 0.8162], ["H", "4e", 0.1981, 0.2074, 0.4935], ["H", "4e", 0.3152, 0.2544, 0.3063], ["H", "4e", 0.3363, 0.6013, 0.3909], ["H", "4e", 0.4506, 0.1343, 0.9647], ["H", "4e", 0.4622, 0.5914, 0.967], ["Cl", "4e", 0.1916, 0.0484, 0.7791]], "relaxed_in": "r²SCAN+rVV10", "starting_structure": "a measured one from the Crystallography Open Database"}, "values": {"filled_shells": {"Cu 3d": {"electrons_per_atom": 9.3, "centre_eV": -2.17, "lower_mark_eV": -4.1, "upper_mark_eV": -0.9}, "C 2p": {"electrons_per_atom": 2.1, "centre_eV": -6.47, "lower_mark_eV": -9.5, "upper_mark_eV": -3.5}, "O 2p": {"electrons_per_atom": 4.7, "centre_eV": -3.82, "lower_mark_eV": -7.7, "upper_mark_eV": -1.2}, "N 2p": {"electrons_per_atom": 4.0, "centre_eV": -5.75, "lower_mark_eV": -10.3, "upper_mark_eV": -1.1}, "H 1s": {"electrons_per_atom": 0.5, "centre_eV": -7.41, "lower_mark_eV": -10.6, "upper_mark_eV": -3.7}, "Cl 3p": {"electrons_per_atom": 5.6, "centre_eV": -1.97, "lower_mark_eV": -3.7, "upper_mark_eV": -1.0}}, "shares_within_0.3_eV_of_the_valence_band_top_percent": {"Cl 3p": 35, "Cu 3d": 29, "O 2p": 27, "N 2p": 3, "C 2p": 3, "the rest": 3}, "shares_within_0.3_eV_of_the_conduction_band_bottom_percent": {"Cu 3d": 55, "Cl 3p": 22, "O 2p": 16, "C 2p": 1, "N 2p": 1, "the rest": 4}, "shares_of_the_highest_filled_state_percent": {"Cl 3p": 34, "Cu 3d": 27, "O 2p": 27, "N 2p": 6, "C 2p": 2, "the rest": 3}, "shares_of_the_lowest_empty_state_percent": {"Cu 3d": 56, "Cl 3p": 22, "O 2p": 15, "C 2p": 2, "the rest": 4}, "other_spins_edge_below_the_valence_band_top_eV": 0.73, "other_spins_edge_above_the_conduction_band_bottom_eV": 2.92, "top_and_bottom_have_opposite_spins": true}, "ground_state": {"method": "r²SCAN+rVV10", "program": "our DFT code", "energy_above_hull_meV_per_atom": 100, "magnetic_order": "ferromagnetic", "kind_of_order_is_decided_in_this_method": false}, "notes_on_the_results": {"notes": ["What a shell has below the lowest energy that is counted, as in the 2s bands of N, O and F, is left out, so its count can be short. That limit may run through a band here, so the marks and centres of N 2p and H 1s may depend on it.", "The remaining notes are on the crystal's structure and ground state.", "The magnetic order is undecided, since the lowest states are too close to rank with confidence."]}, "run_times": {"this_property": ["Our DFT code, r²SCAN+rVV10 single point with density of states (66 atoms, 48 k-points, 320-point k-mesh for the density of states, spin-polarised): 7.5 min on 16 vCPUs (Intel Xeon)."]}}